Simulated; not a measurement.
{"property": "XPS core-level shifts at a defect", "host": "β-Ga₂O₃", "formula": "Ga2O3", "space_group": "C2/m", "defect": "S on a site of O next to an interstitial H", "symbol": "S_O–H_i(+1)", "charge": 1, "series": ["Core-level shifts of S in β-Ga₂O₃", "Core-level shifts of the host's atoms around a guest on a site of O next to an interstitial H in β-Ga₂O₃"], "method": "Every value is calculated by DFT, and not measured, in the plane-wave PAW program VASP 6.6.1. The cell has 170 sites, on a lattice from r²SCAN in our DFT code, with one mean-value k-point, a cutoff of 410 eV, a finer grid for the density than usual and the PAW files Ga_d_GW, H, O and S_GW. The start is the lowest state of this charge in an earlier search of many sites, shapes and spins, in r²SCAN and HSE06. Its relaxation is in the meta-GGA r²SCAN, as a closed shell. That state's bonds, charges and core levels are used to choose at most three atoms, within 5.5 Å of the defect. On that structure, r²SCAN, the screened hybrid HSE06 and the GGA PBEsol give each one's binding energy as the difference of two total energies (ΔSCF), without and with a whole core hole. Its electron leaves the cell, the valence electrons relax, and the atoms and the other core electrons are held. The hole has no spin, and there is no spin–orbit coupling. Such an energy holds a constant of the PAW file, so only its shift is given, from a reference in the same supercell. Our own code aligns each cell with the perfect one by its far atoms' core levels, and takes out the potential of a charged defect's images, as Kumagai and Oba's point charges (Phys. Rev. B 89, 195205) in the crystal's calculated static permittivity. Bader charges are from critic2, with the smooth valence density summed in the whole density's basins, so they can differ from all-electron ones. The warm-ups start from neutral atoms' density, which in a charged cell draws a harmless warning from VASP's mixer (BRMIX).", "definitions": "A positive shift is to a higher binding energy. It's that between two peaks of one sample, with one Fermi level, in the limit of few defects. A defect that moves the Fermi level also moves all the peaks together, which isn't counted. A charged defect's own potential is counted, with no screening by free carriers or by a nearby defect of the other sign. The initial-state part is from the Kohn–Sham core level in the ground state, and the screening part is the rest, which is negative where the electrons screen the hole better than at the reference. The final state is the one that an SCF with a closed shell reached, and there are no satellites, widths or intensities. Few atoms lie beside a dilute defect, so a shift doesn't show that its peak could be seen. A small v is a vacancy.", "lab_check": "This method missed its lab check, whose mark was a mean miss of 25%. On 36 shifts of a host's atom with one or two known bonds changed, r²SCAN's mean miss was 0.63 eV, or 56% of the measured shifts' mean size (59% in HSE06 and 52% in PBEsol). Of the 34 that were measured at 0.3 eV or more, it gave 33 the right sign and 1 almost no shift, but it gave the smaller shift of Si–H in silicon the wrong sign. All are lines of O, C, Si, Ge or As, so no metal's line was checked, and none was measured at a lone defect in a bulk crystal. They are of the same bond at a surface, at an interface or in a film, where its strain, screening and charge differ. Our shift was too large in 13 of the 14 where our defect was charged (mostly O–H), and too small in 15 of the 22 where it was neutral. On 6 shifts between two forms of a guest, mostly in heavily doped or implanted samples, r²SCAN's mean miss was 2.55 eV (89%), with every sign right. Most of that miss is from two shifts in SiO₂ between forms of opposite charge, which it made about 2.5 times too large.", "known_error": "In our tests in r²SCAN, a cell about twice as large moved 35 shifts at 16 charged defects by a mean 0.02 eV (1.5% of their mean size) and at most 0.08, and 12 shifts at 6 neutral ones by a mean 0.04 eV (6%) and at most 0.15, at a deep defect in silicon. A cutoff of 600 eV with harder PAW files for the light elements moved 20 shifts by a mean 0.01 eV (0.7%). Like atoms' core levels in the perfect cells differ by up to 0.04 eV, and mostly by under 0.01, so a shift of under 0.1 eV means little. Searching 61 defects again, with three times the random moves, found a lower state at 7 of their 183 stable charges (4%).", "notes": ["H has no core level.", "In our tests on a few gas molecules, the frozen core of this PAW file for S made S 2p shifts about 6% larger than all-electron ΔSCF's in PySCF."], "lines": [{"line": "S 2p", "atom": "S2", "which": "the defect's own S", "neighbours_in_r²SCAN": "3 Ga at 2.19 to 2.30 Å and 1 O at 2.83 Å", "Bader_charge_in_r²SCAN_e": -1.0, "against": "the line of S_O(0) in the same crystal", "shift_eV": {"r²SCAN": 0.43, "HSE06": 0.43, "PBEsol": 0.42}, "agreement_between_methods": "The three methods agree on the sign. They span 0.01 eV, or 2% of their mean size.", "parts_in_r²SCAN_eV": {"initial_state": 0.42, "screening": 0.01}, "alignment_and_images_included_in_r²SCAN_eV": 0.31, "reference_sites_in_r²SCAN": [{"neighbours": "3 Ga at 2.18 to 2.28 Å", "Bader_charge_e": -0.97}]}, {"line": "Ga 2p", "atom": "Ga4", "which": "the Ga whose bonds the defect changes most, or one of several such, which is on or near a site of its own, 2.2 Å from the nearest part of the defect", "neighbours_in_r²SCAN": "3 O at 1.81 to 1.86 Å and 1 S at 2.19 Å", "Bader_charge_in_r²SCAN_e": 1.77, "against": "the line of Ga on the same kind of site in the perfect crystal", "shift_eV": {"r²SCAN": 0.43, "HSE06": 0.42, "PBEsol": 0.41}, "shift_from_the_mean_line_of_all_its_sites_eV": {"r²SCAN": 0.48, "HSE06": 0.47, "PBEsol": 0.48}, "agreement_between_methods": "The three methods agree on the sign. They span 0.02 eV, or 5% of their mean size.", "parts_in_r²SCAN_eV": {"initial_state": 0.71, "screening": -0.28}, "alignment_and_images_included_in_r²SCAN_eV": 0.38, "reference_sites_in_r²SCAN": [{"is_this_atom's": true, "share": 0.5, "neighbours": "4 O at 1.84 to 1.87 Å", "Bader_charge_e": 1.91, "shift_from_the_mean_eV": 0.04}, {"share": 0.5, "neighbours": "6 O at 1.94 to 2.08 Å", "Bader_charge_e": 2.0, "shift_from_the_mean_eV": -0.04}]}, {"line": "O 1s", "atom": "O3", "which": "an O that is bonded to H, and is on or near a site of its own, 1.0 Å from the nearest part of the defect", "neighbours_in_r²SCAN": "1 H at 0.98 Å and 3 Ga at 1.96 to 2.17 Å", "Bader_charge_in_r²SCAN_e": -1.3, "against": "the line of O on the same kind of site in the perfect crystal", "shift_eV": {"r²SCAN": 2.42, "HSE06": 2.45, "PBEsol": 2.24}, "shift_from_the_mean_line_of_all_its_sites_eV": {"r²SCAN": 2.2, "HSE06": 2.22, "PBEsol": 2.02}, "agreement_between_methods": "The three methods agree on the sign. They span 0.21 eV, or 9% of their mean size.", "parts_in_r²SCAN_eV": {"initial_state": 2.12, "screening": 0.3}, "alignment_and_images_included_in_r²SCAN_eV": 0.38, "reference_sites_in_r²SCAN": [{"share": 0.33, "neighbours": "4 Ga at 1.87 to 2.08 Å", "Bader_charge_e": -1.31, "shift_from_the_mean_eV": 0.1}, {"share": 0.33, "neighbours": "3 Ga at 1.84 to 1.94 Å", "Bader_charge_e": -1.3, "shift_from_the_mean_eV": 0.12}, {"is_this_atom's": true, "share": 0.33, "neighbours": "3 Ga at 1.84 to 1.94 Å", "Bader_charge_e": -1.3, "shift_from_the_mean_eV": -0.22}]}], "structure_in_r²SCAN": {"shape": "One H lies between the sites, with 1 O at 0.98 Å. One S lies 0.40 Å from a 3-fold site of O, with 1 H at 2.07 Å, 3 Ga at 2.19 to 2.30 Å and 1 O at 2.83 Å. Those two atoms are 2.07 Å apart. The site of O that holds S is of kind 3 of 3, which has 3 Ga at 1.84 to 1.94 Å in the perfect crystal.", "largest_force_eV_per_Å": 0.02, "triplet_above_the_closed_shell_at_this_structure_and_k_point_eV": 3.53, "nearest_and_most_shifted_atoms": {"columns": "atom, x, y and z (Å from the defect's middle), Bader charge (e), and initial-state shift (eV; Ga 2p, O 1s and S 2p) from its own site in the perfect crystal, or for one of the defect's own atoms from its reference", "rows": ["H1 -0.567 -0.730 0.468 +0.62 –", "S2 0.568 0.731 -0.468 -1.00 +0.42", "O3 -1.535 -0.850 0.570 -1.30 +2.12", "Ga4 1.548 0.750 1.486 +1.77 +0.71", "Ga5 1.353 -0.888 -1.871 +1.90 +0.54", "Ga6 1.328 2.374 -1.891 +1.91 +0.53", "Ga7 -2.007 -0.797 -1.328 +1.91 +0.80", "O8 0.940 -2.339 -0.598 -1.30 +0.34", "Ga9 -1.889 0.821 1.917 +1.99 +0.73", "Ga10 -1.860 -2.382 1.876 +2.00 +0.52", "O11 0.059 -2.265 2.444 -1.31 +0.38", "O12 0.034 0.726 2.567 -1.31 +0.48", "Ga13 1.449 -2.324 1.175 +1.90 +0.42", "O14 -0.614 2.310 -2.522 -1.30 +0.19", "O15 -0.617 -0.839 -2.541 -1.30 +0.34", "O16 -1.558 2.273 0.682 -1.29 +0.25", "O17 -2.006 -0.780 3.170 -1.30 +0.50"]}, "references": {"S_O(0)": "One S lies 0.43 Å from a 3-fold site of O, with 3 Ga at 2.18 to 2.28 Å. The site of O that holds S is of kind 3 of 3, which has 3 Ga at 1.84 to 1.94 Å in the perfect crystal."}, "primitive_cell_Å": ["0.0000 3.0398 0.0000", "-1.3888 0.0000 5.6410", "6.1283 -1.5199 0.0022"], "supercell_matrix": [[-2, -2, -1], [-4, 1, 0], [1, -1, -2]], "nearest_image_Å": 12.6}, "run_times": ["r²SCAN relaxation in VASP, with core levels and a triplet's single point, 2 runs (170 to 171 atoms): 1,217 to 1,319 s each on 16 vCPUs (AMD EPYC, Intel Xeon).", "r²SCAN relaxation of the perfect cell in VASP, with core levels (170 atoms): 1,010 s on 16 vCPUs (AMD EPYC).", "r²SCAN single point in VASP, and its Bader charges in critic2, 3 runs (170 to 171 atoms): 604 to 657 s each on 16 vCPUs (AMD EPYC).", "r²SCAN single points without a core hole and with each, in VASP, from a semilocal warm-up, 4 runs (170 to 171 atoms): 945 to 2,180 s each on 16 vCPUs (AMD EPYC, Intel Xeon).", "HSE06 single point without a core hole, in VASP, from a semilocal warm-up, 3 runs (170 to 171 atoms): 2,408 to 3,335 s each on 16 vCPUs (AMD EPYC, Intel Xeon).", "HSE06 single point with a core hole, in VASP, from a semilocal warm-up, 9 runs (170 to 171 atoms): 2,048 to 3,892 s each on 16 vCPUs (AMD EPYC, Intel Xeon).", "PBEsol single points without a core hole and with each, in VASP, from a semilocal warm-up, 4 runs (170 to 171 atoms): 679 to 1,436 s each on 16 vCPUs (AMD EPYC).", "PBEsol single point without a core hole, in VASP, from a semilocal warm-up (170 atoms): 371 s on 16 vCPUs (AMD EPYC)."]}